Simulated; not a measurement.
{"compound": "Ta(C7H7)(C5H4Me)", "formula": "C13H14Ta", "g_per_mol": 351.2, "ligands_with_charges_guessed_from_their_bond_lengths": {"C7H7": "C1=CC=C[CH-]C=C1, bound by 7 C", "C5H4Me": "Cc1cc[cH-]c1, bound by 5 C"}, "crystal": "The start is a measured structure (at 193 K, Wontae Noh and Gregory S. Girolami, 2008, doi:10.1021/ic7015963; COD 4304127). As it's used here, it's in P2_1/c and is made of molecules, with 4 C13H14Ta in a primitive cell.", "method": "Plane-wave PAW DFT in VASP 6.6.1, at 520 eV, without spin–orbit coupling. rev-vdW-DF2 relaxed the crystal, with its cell and in its starting symmetry unless a mode at Γ proved clearly unstable, and the free molecule. r²SCAN-D4, r²SCAN+rVV10 and, in all but the dearest crystals, PBE0-D4 are single points on those structures. The compound is taken to stay this crystal and to evaporate whole: melting, other crystal forms, the loss of a ligand and decomposition weren't calculated, so a value doesn't show that it can be sublimed. Each molecule is in a cube that keeps it over 9 Å from its images, with a dipole correction. The crystal's k-mesh is 2×2×2 for its energies, in a primitive cell of 8.0×11.4×12.3 Å, and repeats over at least 10.5 Å for its relaxation. PBE0's exact exchange is cut off at 7 Å in both phases. No larger or smaller molecule was tried in the vapour. Its vibrations weren't calculated, so it has no vapour pressure, and the crystal's stability is untested.", "known_errors": ["In a check against measurements, rev-vdW-DF2 met our marks for enthalpies and temperatures, but missed our mark for changes between like compounds. They're mostly halides, carbonyls, cyclopentadienyls and β-diketonates, with no amide or alkoxide. Some vibrations, single points and gases' shapes were redone after its first scores.", "On 69 measured crystals the enthalpy's mean error was 13% in rev-vdW-DF2, 13% in r²SCAN-D4, 19% in r²SCAN+rVV10 and 11% in PBE0-D4, with biases of +8%, +3%, +17% and +3%. Part of that is the measurements', as two of one compound differ by 13% on average, in the 39 that have several. In rev-vdW-DF2 the change between 92 like pairs was off by 14 kJ/mol (81% of its mean size), with the right sign in 40 of the 53 changes of 10 kJ/mol or more.", "On 29, the kelvins at which a measured pressure is reached were off by 8%, 12%, 8% and 12%, in that order of methods, and the pressures by a mean 1.0, 1.6, 1.0 and 1.7 powers of ten. For the 16 metal-organics, hypothetical packings included, log10 of the calculated pressure over the measured one averaged +1.2, +1.9, +0.1 and +2.4, and 9 M(acac)3's entropies of sublimation were 12 to 20% too high, which r²SCAN+rVV10's high enthalpies offset.", "Hypothetical packings were off by 24% in 25 enthalpies and 15% in 6 temperatures, in rev-vdW-DF2. The worst temperature, ZrBr4's, was off by -44%.", "A second DFT program, our DFT code, repeated 44 early crystals' static energies on the same structures. It differed by a mean 1.5% in r²SCAN+rVV10, but was always lower in rev-vdW-DF2: by 4 to 7% for compounds with carbon, and by up to 18% for halides.", "In small crystals, 680 eV (six tested) or finer grids (five) moved the static energies by 0.6% at most. Another 3 Å on the least vacuum and the mesh's least repeat (eleven) moved them by up to 0.3%, or 2% in SbI3. A larger cell for the vibrations moved six crystals' entropies by up to 1.6%, and their lowest optical modes by up to 7%, but in 39 whose first cell had forces of over 0.04 eV/Å it moved the entropy by up to 6%, and in 17 of those a low mode by 10 to 58%. ", "For a random 30 early molecules of over 35 atoms, a longer search of the gas's shapes, from another seed, gained at most 0.6 kJ/mol (0.3% of the static energy). "], "spin": {"net_unpaired_electrons": "1", "about": "The lowest that was found in r²SCAN, for the molecule in its starting shape. It's held in both phases, with the crystal's molecules parallel.", "others_in_kJ_per_mol_above_it": {"3": 311}}, "sublimation": [{"change": "Ta(C7H7)(C5H4Me), crystal → Ta(C7H7)(C5H4Me), gas", "static_energy_kJ_per_mol": {"rev-vdW-DF2": 106.8, "r²SCAN-D4": 93.4, "r²SCAN+rVV10": 111.2, "PBE0-D4": 91.3, "range": "19.9 kJ/mol, 20% of their mean size"}, "enthalpy_at_298_K_kJ_per_mol_guessed_as_2RT_less": {"rev-vdW-DF2": 101.8, "r²SCAN-D4": 88.4, "r²SCAN+rVV10": 106.2, "PBE0-D4": 86.3, "range": "19.9 kJ/mol, 21% of their mean size"}}], "parts_of_the_first_static_energy_kJ_per_mol": {"parting_the_rigid_molecules_in_rev-vdW-DF2": 107.9, "their_relaxing_in_the_gas_in_rev-vdW-DF2": -1.2, "the_D4_term_of_r²SCAN-D4": 55.1, "the_D4_term_of_PBE0-D4": 92.8}, "in_rev-vdW-DF2": {"mean_bonds_Å": {"measured": {"Ta–C": 2.319}, "relaxed_crystal": {"Ta–C": 2.341}, "gas": {"Ta–C": 2.339}}, "crystal": {"density_g_per_cm3": 2.261, "short_contacts_between_molecules_Å": {"C···H": 2.56, "H···H": 2.17, "C···C": 3.54}, "space_group": "P2_1/c", "hall_symbol": "-P 2ybc", "cell_Å_and_degrees": [12.315, 8.042, 11.374, 90.0, 113.663, 90.0], "fractional_sites": "Ta 0.2229 0.0183 0.4537; C 0.3955 0.9567 0.7797; C 0.2340 0.0360 0.2566; C 0.1199 0.0945 0.2418; C 0.3470 0.0793 0.3531; C 0.0906 0.2104 0.3194; C 0.3738 0.1904 0.4591; C 0.1682 0.2950 0.4321; C 0.2943 0.2863 0.4945; C 0.1943 0.7306 0.4801; C 0.1098 0.8199 0.5125; C 0.3101 0.7730 0.5724; C 0.1739 0.9179 0.6240; C 0.2979 0.8884 0.6621; H 0.4822 0.9434 0.7739; H 0.3996 0.8891 0.8660; H 0.3812 0.0887 0.7946; H 0.2341 0.9339 0.1932; H 0.0446 0.0304 0.1686; H 0.4218 0.0057 0.3533; H 0.9960 0.2243 0.2971; H 0.4662 0.1901 0.5284; H 0.1251 0.3629 0.4850; H 0.3331 0.3482 0.5878; H 0.1750 0.6434 0.4010; H 0.0137 0.8142 0.4616; H 0.3939 0.7235 0.5761; H 0.1357 0.0003 0.6737"}, "gas": {"Ta(C7H7)(C5H4Me)": {"search": "The learned potential OrbMol-v2 relaxed 16 shaken starts, with any groups turned, and no other isomer tried. DFT relaxed the shape that it has in the crystal's start, and the potential's lowest. They ended within 0.3 kJ/mol. One ring was then turned halfway to its next atom and it was relaxed again, which gained under 0.3 kJ/mol, if anything.", "ligand_atoms_at_bonding_distance": "Ta has 12 C", "dipole_D_in_r²SCAN": 2.28, "structure_Å": "Ta 0.055 -0.084 -0.088; C -2.183 1.805 1.781; C 1.631 -1.759 0.097; C 1.762 -1.171 -1.195; C 1.522 -1.110 1.361; C 1.822 0.210 -1.542; C 1.526 0.288 1.646; C 1.759 1.346 -0.683; C 1.631 1.380 0.737; C -2.013 -1.197 -0.504; C -1.904 -0.133 -1.448; C -2.093 -0.618 0.800; C -1.916 1.098 -0.723; C -2.038 0.806 0.672; H -1.787 1.411 2.729; H -3.245 2.057 1.942; H -1.649 2.739 1.551; H 1.474 -2.841 0.108; H 1.691 -1.865 -2.036; H 1.294 -1.762 2.208; H 1.790 0.428 -2.613; H 1.298 0.558 2.681; H 1.687 2.314 -1.186; H 1.471 2.371 1.171; H -2.042 -2.260 -0.735; H -1.834 -0.239 -2.529; H -2.196 -1.163 1.737; H -1.861 2.096 -1.155"}}}, "run_times": ["r²SCAN single point on a molecule, to choose its spin, in VASP, 2 runs (28 atoms): 61 to 153 s each on 16 vCPUs (AMD EPYC).", "rev-vdW-DF2 relaxation of a crystal and its cell in VASP (112 atoms): 1,530 s on 16 vCPUs (AMD EPYC).", "single points on a crystal, up to r²SCAN+rVV10, in VASP (112 atoms): 833 s on 16 vCPUs (AMD EPYC).", "single points on a crystal, up to PBE0, in VASP (112 atoms): 7,103 s on 32 vCPUs (Intel Xeon).", "rev-vdW-DF2 single point on a molecule in its crystal's shape, in VASP (28 atoms): 1,253 s on 16 vCPUs (AMD EPYC).", "a search of a molecule's shapes, with the learned potential OrbMol-v2 (28 atoms): 58 s on 8 vCPUs (AMD EPYC).", "rev-vdW-DF2 relaxation of a molecule in VASP, 3 runs (28 atoms): 403 to 931 s each on 16 vCPUs (AMD EPYC, Intel Xeon).", "single points on a molecule, up to r²SCAN+rVV10, in VASP (28 atoms): 1,913 s on 16 vCPUs (AMD EPYC).", "single points on a molecule, up to PBE0, in VASP (28 atoms): 2,076 s on 16 vCPUs (AMD EPYC)."]}